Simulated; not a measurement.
{"formula": "EuVO4", "space_group": "I4_1/amd", "property": "relaxed structure and ground state", "method": {"name": "AM05", "program": "VASP 6.6.1", "in_general": "The crystal is relaxed with density functional theory in VASP, a plane-wave PAW code, using AM05, a GGA functional, with spin. DFT starts from a learned potential's guess (PET-MAD or PET-OMat) where that lies near the starting structure, and from the starting structure too where the guess goes far. A few collinear magnetic orders are tried wherever a moment survives, and the relaxation keeps the starting symmetry unless such an order lowers it. All this is at 0 K, for perfectly ordered crystals, without zero-point energy, spin–orbit coupling, a Hubbard U or long-range dispersion forces. VASP gives the energies, forces and stresses, and our own optimiser moves the atoms and the cell, with the stress corrected for the finite cutoff.", "caveats": ["The ground state's runs didn't search the filling of the open d or f shell, so a state of lower energy, perhaps with a gap, may have been missed."]}, "notes": ["Eu's 4f electrons are in the valence. Functionals often place such levels poorly, and we haven't tested AM05 on them."], "caution": "Some of these results are doubtful; see the notes after them.", "structure": {"origin_choice": 2, "cell": {"a": 7.262, "c": 6.334}, "sites": [["Eu", "4a", 0, 0.75, 0.125], ["V", "4b", 0, 0.25, 0.375], ["O", "16h", 0, 0.0685, 0.2036]], "relaxed_in": "AM05", "starting_structure": "a calculated one from the Materials Project", "before_relaxation": {"space_group": "I4_1/amd", "origin_choice": 2, "cell": {"a": 7.295, "c": 6.402}, "sites": [["Eu", "4a", 0, 0.75, 0.125], ["V", "4b", 0, 0.25, 0.375], ["O", "16h", 0, 0.0685, 0.2043]]}}, "values": {"volume_Å3_per_atom": 13.92, "density_g_per_cm3": 5.31, "band_gap_eV": 0.0, "magnetic_order": "ferromagnetic", "net_spin_moment_μB_per_formula_unit": 6.0, "largest_atomic_spin_moment_μB": 6.0}, "notes_on_the_results": {"notes": ["Relaxed EuVO₄: space group I4_1/amd, 12 atoms in the primitive cell, 13.92 Å³ per atom, 5.31 g/cm³", "Neighbours: Eu has 8 O (4 at 2.37 and 4 at 2.46 Å) [distorted EuO₈ triangular dodecahedron]. V has 4 O at 1.71 Å [VO₄ tetrahedron, angles 101 to 114°]. O has 1 V at 1.71 Å and 2 Eu at 2.37 and 2.46 Å. The shortest Eu–V distance is 3.17 Å, Eu–Eu 3.96 Å and V–V 3.96 Å.", "Elemental O couldn't be calculated in AM05, so there is no formation energy.", "A moment of about 6 μB marks Eu as trivalent, or nearly so. The real trivalent ion has no moment in its ground state, since its orbital moment, which is left out here, cancels its spin. Functionals also tend to put its one empty majority-spin 4f level too low, which can make a gap far too narrow.", "Magnetism: ferromagnetic, with a net moment of 6.00 μB per formula unit (μ₀M = 0.837 T). The moments within atomic spheres, whose radii are about 0.4 of each atom's shortest bond and so grow with it, are Eu 6.00, O −0.05 μB.", "This is the lowest state found from 15 collinear starts. On the structure relaxed from parallel spins, rougher runs with fewer k-points give the states these energies in meV per Eu, by the share of Eu–Eu pairs that are opposed: parallel, 0; 1/4 at 3.96 Å and 1/4 at 5.98 Å, +13.8; 1/4 at 3.96 Å and 3/4 at 5.98 Å, +26; 3/8 at 3.96 Å and 7/8 at 5.98 Å, +29; all at 3.96 Å and all at 5.98 Å, +59. With each relaxed and with the full k-points, the best other state of short period lies 25 meV per Eu higher. An order that turns over less often, as with two layers up and two down, or unevenly, as with one spin in four, lies closer to parallel spins, at +16.2 meV per Eu with the full k-points, but isn't counted as the best other state. The list leaves out further states, from +30 up.", "Band gap (AM05): none, so it is a metal. The density of states at the Fermi level, averaged over about 0.1 eV, is 2.01 per eV per atom. Its spin polarisation is 100%, in favour of the majority spin. It is a half-metal: the minority spin has a gap of 3.22 eV, with the Fermi level 0.68 eV above the gap's lower edge."], "on_the_method": {"caveats": ["A moment of about 6 μB marks Eu as trivalent, or nearly so. The real trivalent ion has no moment in its ground state, since its orbital moment, which is left out here, cancels its spin. Functionals also tend to put its one empty majority-spin 4f level too low, which can make a gap far too narrow."]}}, "run_times": {"this_calculation": ["VASP, AM05 single point, 14 runs (12 atoms, spin-polarised): from 81 s (45 k-points, light settings) to 4.6 min (256 k-points) on 16 vCPUs, summing to 30 min.", "VASP, AM05 single point, 9 runs (spin-polarised): from 3.9 min (24 atoms, 36 k-points, light settings) to 5.6 h (48 atoms, 32 k-points, light settings) on 32 vCPUs (AMD EPYC), summing to 8.0 h.", "The learned potential PET-OMat, finite-difference Hessian to precondition DFT's relaxation, 5 runs: from 7 s (12 atoms) to 12 s (48 atoms) on 4 vCPUs (AMD EPYC), summing to 48 s.", "VASP, AM05 relaxation, 3 runs (12 atoms, spin-polarised): from 6.9 min (5×5×5 k-mesh, 4 steps) to 14 min (256 k-points, 3 steps) on 16 vCPUs, summing to 33 min.", "VASP, AM05 relaxation, 2 runs (spin-polarised, 5 steps): 34 min (24 atoms, 63 k-points) and 66 min (48 atoms, 36 k-points) on 32 vCPUs (Intel Xeon).", "VASP, AM05 single point with band energies (12 atoms, 256 k-points, bands at 104 k-points, spin-polarised): 11 min on 16 vCPUs (AMD EPYC).", "Together these used 329 vCPU-hours."]}}